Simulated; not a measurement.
{"formula": "LaBiOS2", "space_group": "P4/nmm", "property": "effective masses", "method": {"name": "r²SCAN+rVV10 without spin–orbit coupling or phonons, as the bare bands' conductivity masses, averaged over each edge's carriers at 300 K", "program": "The DFT code and BoltzTraP2 26.3.1"}, "notes": ["A carrier's mass is the harmonic mean over directions.", "The distance to the next band is the least at one k-point, among the states within 0.1 eV of the edge.", "Spin–orbit coupling on its heavy atoms can change the masses markedly.", "Coordinates of k are in the reciprocal axes of the conventional cell.", "The remaining notes are on the crystal's structure and ground state.", "The ground state's two gaps alone don't show whether spin–orbit coupling has inverted the bands.", "Without spin–orbit coupling, the gap in r²SCAN+rVV10 of a compound of Pb, Bi or Po can be far wider than the real one, as it is in PbTe and Bi₂Te₃.", "With spin–orbit coupling a gap in r²SCAN+rVV10 is usually too narrow, unless the bands are inverted, so it needn't be nearer the real one than the gap without."], "caution": "Some of these results are doubtful; see the notes after them.", "values": {"electron_mass_mₑ": 0.21, "electron_masses_by_direction_mₑ": {"in the ab plane": 0.14, "along c": 12}, "electron_density_of_states_mass_mₑ": 1.2, "effective_density_of_conduction_states_at_300_K_per_cm3": 3.1e+19, "conduction_bottom_at": "near k = (0.47, 0, 0)", "distance_to_the_next_conduction_band_eV": 0.0, "hole_mass_mₑ": 0.24, "hole_masses_by_direction_mₑ": {"in the ab plane": 0.16, "along c": 8.6}, "hole_density_of_states_mass_mₑ": 1.2, "effective_density_of_valence_states_at_300_K_per_cm3": 3.2e+19, "valence_top_at": "near k = (0.47, 0, 0)", "distance_to_the_next_valence_band_eV": 0.0}, "structure": {"origin_choice": 2, "cell": {"a": 4.031, "c": 13.976}, "sites": [["La", "2c", 0.25, 0.25, 0.0895], ["Bi", "2c", 0.25, 0.25, 0.6303], ["O", "2a", 0.75, 0.25, 0], ["S", "2c", 0.25, 0.25, 0.3902], ["S", "2c", 0.25, 0.25, 0.8084]], "relaxed_in": "r²SCAN+rVV10", "starting_structure": "a calculated one from the Materials Project"}, "ground_state": {"method": "r²SCAN+rVV10", "program": "dft", "energy_above_hull_meV_per_atom": 0, "magnetic_order": "none"}, "notes_on_the_results": {"notes": ["The remaining notes are on the crystal's structure and ground state.", "Learned potentials relaxed some other structures of this formula and put them higher, and DFT didn't calculate them, so one may still be lower."], "on_the_method": {"known_error": "Spin–orbit coupling takes much of this crystal's gap, so these masses can be far off, which our tests don't cover."}}, "run_times": {"this_property": ["r²SCAN+rVV10 single point with band energies, 2 runs (10 atoms, 36 k-points): 7 s (bands at 1 k-point) and 13 s (bands at 40 k-points) on 4 vCPUs (AMD EPYC).", "r²SCAN+rVV10 single point with band energies, 5 runs (10 atoms, 36 k-points): from 10 s (bands at 143 k-points) to 14 s (bands at 320 k-points) on 16 vCPUs (AMD EPYC), summing to 55 s.", "BoltzTraP2, band interpolation and Boltzmann transport (10 atoms, 5 bands, 640 irreducible k-points): 13 s on 4 vCPUs (Intel Xeon).", "Together these used 17 vCPU-minutes."]}}